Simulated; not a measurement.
{"formula": "LaCu3Al5", "space_group": "Cmcm", "property": "Bader charges", "method": {"name": "r²SCAN, with Bader's analysis of the density", "program": "our DFT code", "known_error": "In our tests on over 100 crystals, our DFT code's and VASP's mean charges of an element differed by 0.01 e in the median, and by about 0.3 e at most, in perchlorates, where our DFT code's match a calculation with all the electrons."}, "notes": ["Sites are numbered by element in the order of the structure's list, and are given only where an element's atoms differ by 0.05 e or more.", "A Bader charge is not an oxidation state: in a salt it's usually smaller, and in an alloy it also counts how the atoms share the space.", "Our own script averages the atoms' charges, and gives any maximum of the density on a bond between two like atoms of a non-metal or metalloid to those atoms.", "Electrons between the atoms, as in an electride, count as an atom's unless the density has a maximum there."], "values": {"mean_charges_e": {"La": 1.53, "Cu": -2.35, "Al": 1.1}, "charges_of_unlike_sites_e": {"Cu1": -2.16, "Cu2": -2.45, "Al1": 1.08, "Al2": 1.17, "Al3": 1.05}, "mean_basin_volumes_Å3": {"La": 23.9, "Cu": 25.0, "Al": 11.3}}, "structure": {"cell": {"a": 3.981, "b": 12.491, "c": 12.48}, "sites": [["La", "4c", 0, 0.1611, 0.25], ["Cu", "4c", 0, 0.874, 0.25], ["Cu", "8f", 0, 0.3898, 0.5425], ["Al", "4a", 0, 0, 0], ["Al", "8f", 0, 0.1994, 0.5651], ["Al", "8f", 0, 0.4428, 0.1489]], "relaxed_in": "r²SCAN", "starting_structure": "a calculated one from the Alexandria database"}, "ground_state": {"method": "r²SCAN", "program": "our DFT code", "energy_above_hull_meV_per_atom": 51, "magnetic_order": "none"}, "run_times": {"this_property": ["Our DFT code, r²SCAN single point with Bader charges (18 atoms, 324 k-points): 31 s on 16 vCPUs (AMD EPYC)."]}}